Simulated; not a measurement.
{"formula": "Mg2Rh5GaB2", "space_group": "P4/mbm", "property": "Seebeck coefficient against doping and temperature", "of": {"carriers": "electrons"}, "method": {"name": "Boltzmann equation at a constant relaxation time, on HSE06's bands with spin–orbit coupling, as our own script fitted them to its levels and r²SCAN's", "program": "The DFT code and BoltzTraP2 26.3.1", "known_error": "In our tests on five undoped semimetals at 300 K, it had the wrong sign in two, and missed the measured coefficients by 8 to 79 μV/K, while it gave another, Fe₂VAl, a false gap of about 1 eV. In later tests with the DFT code on ScAs and WSi₂, whose bands overlap by over 1 eV, it had the right signs, and missed their small coefficients by up to 7 μV/K. Our only test on a doped crystal whose bands overlap by over 0.1 eV in r²SCAN was Cu₃SbSe₄, which is really a semiconductor, and there it missed measured coefficients by up to 370 μV/K."}, "notes": ["Each mass is that of one parabolic band with as many electrons and the same conductivity or Seebeck coefficient. Those are of the electrons alone, and count the undoped crystal's own among them. The Seebeck mass is null where no such band was found.", "The values without an axis are for grains of all orientations side by side.", "While one sign of carrier conducts, the coefficient depends on how the relaxation time changes with energy, and not on its length. The second set of values has scattering in proportion to the density of states, which in doped crystals missed measurements by more, nearly always falling short, and sometimes had the wrong sign. Among undoped semimetals it had the measured sign in CoSi, NbP, NbAs, TaAs and ScAs, but on r²SCAN's bands not in Fe₂VAl.", "Doping only moves the Fermi level in the static crystal's bands, which is crude at 10²¹ per cm³. Phonon drag and polarons are left out, and whether the crystal can be so doped or so heated isn't calculated."], "caution": "Some of these results are doubtful; see the notes after them.", "values": {"seebeck_coefficient_microvolt_per_K": null}, "structure": {"cell": {"a": 9.333, "c": 2.91}, "sites": [["Mg", "4g", 0.1758, 0.6758, 0], ["Rh", "2c", 0, 0.5, 0.5], ["Rh", "8j", 0.0711, 0.2152, 0.5], ["Ga", "2a", 0, 0, 0], ["B", "4g", 0.3736, 0.8736, 0]], "relaxed_in": "r²SCAN", "starting_structure": "a calculated one from the Materials Cloud three-dimensional crystals database, as copied in the data set Massive Atomic Diversity"}, "ground_state": {"method": "r²SCAN", "program": "dft", "energy_above_hull_meV_per_atom": 0, "magnetic_order": "none"}, "notes_on_the_results": {"notes": ["The fit to HSE06's levels misses by more than our check allows. The interpolation misses further points by about 15 meV, which is more than our check allows. So the figures are only a guide, and aren't counted as this crystal's values.", "The bands are r²SCAN's, corrected by a fit to HSE06's own levels at 63 k-points. Near the edges the fit misses a point that is left out of it by about 53 meV, on average.", "The bands have an overlap of 2.06 eV, against an overlap of 1.45 eV in r²SCAN with spin–orbit coupling. A narrow gap or an overlap can change much with the method, and these results with it.", "Within 0.3 eV of their bottom, the conduction bands have minima at a point near k = (0.33, 0.33, 0.08) (8 valleys) and at a point near k = (0.44, 0.44, 0.12) (8 valleys, 0.05 eV higher). Here k is in the reciprocal axes of the conventional cell. Near the conduction band's bottom the fit misses one of HSE06's own levels by 100 meV, so a valley there may be only the fit's, and the electrons' masses and coefficients may be well off. Valleys with a barrier of under 15 meV between them count as one.", "BoltzTraP2 interpolated the bands from 642 k-points that symmetry leaves distinct, and misses further points in and around the overlap by about 15 meV.", "If the real crystal has a gap, even HSE06 may leave it too narrow or closed, since the structure was relaxed without one, which can move the bonds that set it.", "The undoped crystal's own electrons and holes change the coefficient by 10 μV/K or more up to 10²¹ per cm³ at 300 K, up to 10²¹ at 600 K and up to 10²¹ at 900 K, and the second set's often at heavier doping and lower temperature too. Those values, of which some even have their sign reversed, hang on the overlap, and on giving electrons and holes the same relaxation time.", "The undoped values hang on the overlap, and the coefficient above all on the assumption that electrons and holes have the same relaxation time.", "No doping that was calculated gives the coefficient the carriers' own sign, so they have no power factor."]}, "run_times": {"this_property": ["r²SCAN+SOC single point with band energies, 18 runs (20 atoms, 224 k-points): from 28 s (bands at 4 k-points) to 83 s (bands at 46 k-points) on 16 vCPUs, summing to 15 min.", "Gaussian-process model of a hybrid's correction to the bands, 5 runs: 2 s each on 4 vCPUs (AMD EPYC), summing to 10 s.", "HSE06+SOC single point with band energies, 9 runs (20 atoms, 20 k-points, bands at 6 k-points, light settings): 49 to 84 s each on 32 vCPUs (AMD EPYC), summing to 11 min.", "BoltzTraP2, band interpolation and Boltzmann transport (20 atoms, 32 bands, 642 irreducible k-points): 19 s on 4 vCPUs (AMD EPYC).", "BoltzTraP2, band interpolation and search for valleys (20 atoms, 32 bands, 642 irreducible k-points): 11 s on 4 vCPUs (AMD EPYC).", "Together these used 9.8 vCPU-hours."]}}